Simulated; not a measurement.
{"subject": "Segregation of C to the coherent interface of Ir(111) with Ru(0001)", "series": ["Guests at the coherent interface of Ir(111) with Ru(0001), in which the guest changes", "C at the interfaces of Ir (fcc), in which the other material or the faces that meet changes"], "method": "Plane-wave PAW r²SCAN, at a cutoff of 570 eV, with no spin–orbit coupling, zero-point energy or entropy. The periodic cell has 120 sites and one guest for every 0.77 nm² of the interface, 9.4 Å from its images. Its size is fixed, and its second interface, whose atoms are held, is 13.3 Å away across the Ir. The learned potential PET-MAD proposed forms at the interface from 35 starts. r²SCAN relaxed 7 of those forms, mostly the likeliest to be lowest. The perfect crystal, in a cell of 108 sites, was searched likewise. The starts had the guest both on sites and in holes, and an atom that it replaces goes to the perfect crystal. A guest beside a vacancy wasn't tried, and a large one may lie lower there. Nor was it tried on the sites of the Ru or inside that, where it may lie lower. Relaxations ran to 0.015 eV/Å, looser than the program's default, on 6 k-points with a Gaussian smearing of 0.25 eV. Each energy is a single point on 36 k-points, at a smearing of 0.15 eV, with a search for lower electronic states, extrapolated to no smearing. In those the program solves a few k-points and interpolates to the rest, which isn't its default, and the search's trials take a coarser mesh. The other cells' meshes are about as dense. The other methods are such single points on r²SCAN's lowest structures, scaled to their own volume of Ir: PBEsol (390 eV, lengths × 0.9959) and RPBE (390 eV, lengths × 1.011). Neighbours are an element's atoms up to 1.25 times as far as its nearest. A segregation energy is a form's energy less that of the guest's lowest form in the perfect crystal, so a negative one means that the interface binds it. Whether the guest would dissolve or precipitate isn't tested.", "known_errors": "In our tests on 6 cases at interfaces, twice the area moved the lowest segregation energy by 0.04 eV on average (8% of the mean size, and at most 0.11 eV), and the change in the work of separation by 0.07 eV on average (8% of the mean size, and at most 0.18 eV). Harder searches on other potentials found a form over 0.05 eV lower, in the bulk or at the interface, in none of 20 random cases, and on the faces in 4 of 20. None of those tests had a compound wire or SiO2. ", "lab_check": "Too few measurements could be compared to pass or fail our segregation energies at interfaces. Against the only one, a loosely measured enthalpy at Al's interface with Al₂O₃, r²SCAN bound the guest too weakly, by 57% of the measured size.", "clean_interface": {"method": "r²SCAN", "surface_cells_of_wire_and_partner": [1, 1], "angle_between_their_shortest_lattice_vectors_deg": 0.0, "wire_strain_percent": 0, "partner_principal_strains_percent": [0.5, 0.5], "wire_thickness_A": 13.3, "partner_thickness_A": 8.5, "wire_atoms_in_a_full_layer": 12, "wire_atoms_added_at_the_interface": 0, "wires_outer_layers": [{"atoms": 12, "spacing_from_the_partners_first_layer_A": 2.17}], "pairs_across_the_interface": {"Ir-Ru": {"shortest_A": 2.68, "within_3.44_A": {"pairs_per_nm2": 46.9, "mean_A": 2.68}}}, "work_of_separation_J_m2": 5.48, "work_of_parting_one_layer_within_the_wire_J_m2": 4.76, "found_by": "learned potentials' searches over translations and the number of the wire's atoms, with the lowest forms relaxed in r²SCAN. The orientation and termination were chosen, and the interface was kept sharp."}, "in_the_perfect_crystal": [{"form": "interstitial", "r²SCAN": {"nearest_site_of_the_clean_cell_A": 1.92, "guest_to_neighbours_A": {"Ir": [2.03, 2.03, 2.03, 2.03, 2.03, 2.03]}, "guest_Voronoi_volume_A3": 8.4, "largest_move_of_the_host_A": 0.11, "guest_Bader_charge_e": -0.67}}, {"form": "off its site, with one Ir site left empty 1.9 Å away", "r²SCAN": {"site_without_the_guest": {"neighbours": "12 Ir at a mean 2.72 Å", "Voronoi_volume_A3": 14.2}, "guest_off_that_site_A": 1.86, "guest_to_neighbours_A": {"Ir": [1.99, 1.99, 1.99, 1.99, 2.05]}, "guest_Voronoi_volume_A3": 11.3, "largest_move_of_the_host_A": 0.08, "guest_Bader_charge_e": -0.59, "above_the_lowest_eV": 0.56}}], "at_the_interface": [{"form": "interstitial, on the plane", "such_places_per_nm2": 15.62, "r²SCAN": {"nearest_site_of_the_clean_cell_A": 1.86, "guest_to_neighbours_A": {"Ir": [1.99, 2.0, 2.0], "Ru": [2.04, 2.04, 2.04]}, "guest_Voronoi_volume_A3": 8.2, "largest_move_of_the_host_A": 0.14, "guest_Bader_charge_e": -0.77, "segregation_energy_eV": -0.5}}, {"form": "interstitial, 2.2 Å from the plane", "such_places_per_nm2": 15.62, "r²SCAN": {"nearest_site_of_the_clean_cell_A": 1.93, "guest_to_neighbours_A": {"Ir": [2.04, 2.04, 2.04, 2.04, 2.04, 2.04]}, "guest_Voronoi_volume_A3": 8.5, "largest_move_of_the_host_A": 0.11, "guest_Bader_charge_e": -0.69, "segregation_energy_eV": -0.29}}, {"form": "interstitial, 0.5 Å from the plane, towards the Ru", "such_places_per_nm2": 15.62, "r²SCAN": {"nearest_site_of_the_clean_cell_A": 1.55, "guest_to_neighbours_A": {"Ir": [1.86], "Ru": [1.88, 1.88, 1.88]}, "guest_Voronoi_volume_A3": 9.7, "largest_move_of_the_host_A": 0.31, "guest_Bader_charge_e": -0.61, "segregation_energy_eV": 0.08}}, {"form": "interstitial, 2.7 Å from the plane", "such_places_per_nm2": 15.62, "r²SCAN": {"nearest_site_of_the_clean_cell_A": 1.62, "guest_to_neighbours_A": {"Ir": [1.9, 1.9, 1.9, 1.9]}, "guest_Voronoi_volume_A3": 10.3, "largest_move_of_the_host_A": 0.28, "guest_Bader_charge_e": -0.53, "segregation_energy_eV": 0.4}}, {"form": "interstitial, 3.9 Å from the plane", "such_places_per_nm2": 15.62, "r²SCAN": {"nearest_site_of_the_clean_cell_A": 1.64, "guest_to_neighbours_A": {"Ir": [1.89, 1.9, 1.9, 1.9]}, "guest_Voronoi_volume_A3": 10.2, "largest_move_of_the_host_A": 0.25, "guest_Bader_charge_e": -0.51, "segregation_energy_eV": 0.52}}, {"form": "interstitial, 1.6 Å from the plane", "such_places_per_nm2": 15.62, "r²SCAN": {"nearest_site_of_the_clean_cell_A": 1.66, "guest_to_neighbours_A": {"Ir": [1.9, 1.9, 1.9, 1.91]}, "guest_Voronoi_volume_A3": 10.2, "largest_move_of_the_host_A": 0.24, "guest_Bader_charge_e": -0.53, "segregation_energy_eV": 0.53}}], "lowest_form": {"segregation_energy_eV": {"r²SCAN": -0.5, "PBEsol": -0.47, "RPBE": -0.44}, "agreement": "The methods agree on the sign. In r²SCAN, PBEsol and RPBE the interface binds the guest. They span 0.06 eV, or 12% of the largest."}, "cohesion": {"method": "The cell is parted between its two materials by 13 Å of vacuum, with a dipole correction, and relaxed. The change in the work of separation is the guest's energy on the faces less that in its lowest form at the interface (Rice and Wang's measure), so a positive one strengthens it and a negative one embrittles it. This is ideal brittle parting, with no plasticity, and it matters only as far as the guest gathers there. r²SCAN relaxed 4 of the potential's forms on the faces. The two materials stay joined at the cell's second interface.", "lab_check": "This sort missed its lab check, of the sign of a guest's effect on adhesion. With the guest in the lowest form that counted on either face, r²SCAN (in some cases r²SCAN+rVV10) had the right sign in 12 of 13 cases where it lowers a measured adhesion, and in 6 of 11 where it raises one (3 of 11 before we found values on oxides' faces unsound, and stopped counting them). With the guest kept on the wire's face those were 9 of 13 and 9 of 11. Most of the measurements are loose, and a bare face can be far more reactive than a real one.", "doubts": ["Some of these results are doubtful; see the notes after them."], "with_the_guest_on_the_face_of_the_wire": {"form": "added, 1.1 Å beyond the outermost plane of the face of Ir", "r²SCAN": {"guest_to_neighbours_A": {"Ir": [1.93, 1.93, 1.93]}, "largest_move_of_the_host_A": 0.11, "guest_Bader_charge_e": -0.49, "change_in_work_function_eV": 0.05, "segregation_energy_eV": -2.35}, "change_in_work_of_separation_eV_per_guest": {"r²SCAN": -1.85, "PBEsol": -1.68, "RPBE": -1.68}, "at_this_coverage": {"r²SCAN": {"J_m2": -0.39, "percent_of_the_clean_work": -7.0}}, "agreement": "The methods agree on the sign. In r²SCAN, PBEsol and RPBE it lowers the work of this parting, which isn't the easiest. They span 0.17 eV, or 9% of the largest."}, "with_the_guest_on_the_face_of_the_other_material": {"form": "added, 1.0 Å beyond the outermost plane of the face of Ru", "r²SCAN": {"guest_to_neighbours_A": {"Ru": [1.92, 1.92, 1.92]}, "largest_move_of_the_host_A": 0.12, "guest_Bader_charge_e": -0.68, "change_in_work_function_eV": 0.18, "segregation_energy_eV": -2.74}, "change_in_work_of_separation_eV_per_guest": {"r²SCAN": -2.25, "PBEsol": -2.07, "RPBE": -2.02}, "at_this_coverage": {"r²SCAN": {"J_m2": -0.47, "percent_of_the_clean_work": -8.6}}, "agreement": "The methods agree on the sign. In r²SCAN, PBEsol and RPBE it lowers the work of separation of the interface. They span 0.23 eV, or 10% of the largest."}, "notes_on_the_results": {"doubts": ["The clean Ir parts more easily within itself, so this isn't where the joint would break, and its own atoms may also gain by staying on the other face."]}}, "structure": {"about": "The lowest form at the interface, relaxed in r²SCAN, in Å, from the guest outwards. The interface is normal to z.", "cell": [[8.156, 4.709, 0.0], [-8.156, 4.709, 0.0], [0.0, 0.0, 21.83]], "atoms": "C 0.00 0.00 0.00; Ir -1.45 -0.84 -1.09; Ir 0.00 1.67 -1.09; Ir 1.45 -0.84 -1.09; Ru 1.43 0.82 1.21; Ru 0.00 -1.65 1.21; Ru -1.43 0.82 1.21; Ir 0.00 0.00 -3.30; Ir 0.00 -3.18 -1.03; Ir -2.75 1.59 -1.03; Ir 2.76 1.59 -1.03; Ru 0.00 3.16 1.18; Ru 2.74 -1.58 1.18; Ru -2.74 -1.58 1.18; Ru 1.37 -0.79 3.30; Ru 0.00 1.58 3.30; Ru -1.37 -0.79 3.30; Ir -2.72 0.01 -3.27; Ir -1.36 -2.36 -3.27; Ir -1.36 2.36 -3.27; Ir 1.36 -2.36 -3.27; Ir 1.37 2.36 -3.27; Ir 2.72 0.00 -3.27; Ir -4.09 -0.78 -1.00; Ir 4.10 -0.78 -1.00; Ru 1.35 -3.92 1.17; Ru -2.72 3.13 1.17; Ru -1.35 -3.92 1.17; Ru -4.07 0.79 1.17; Ru 2.72 3.13 1.17; Ru 4.07 0.79 1.17; Ru 0.00 -3.16 3.33; Ru -2.73 1.58 3.33; Ru 2.73 1.58 3.32; Ru -4.08 -0.78 3.29; Ru 4.08 -0.78 3.29; Ru 0.00 -1.57 5.41; Ru -1.36 0.79 5.41; Ru 1.36 0.79 5.41; Ir 0.00 -1.57 -5.48; Ir -1.36 0.79 -5.48; Ir 1.37 0.79 -5.48; Ir -4.08 -2.35 -3.27; Ir -4.08 2.36 -3.27; Ir 0.00 -4.71 -3.27; Ir -5.43 1.55 -1.00; Ir 5.44 1.55 -1.00; Ru -2.72 -1.57 5.41; Ru 2.72 -1.57 5.41; Ru 0.00 3.14 5.41; Ir -2.72 -1.57 -5.48; Ir 0.00 3.14 -5.48; Ir 2.72 -1.57 -5.48; Ir -5.44 0.00 -3.27; Ir 5.44 0.00 -3.27; Ru -5.44 1.57 3.29; Ru 5.44 1.57 3.29; Ru -4.08 0.78 5.41; Ru 4.08 0.78 5.41; Ir -4.08 0.78 -5.48; Ir 4.08 0.78 -5.48; Ir -6.78 -0.77 -1.00; Ir 6.79 -0.77 -1.00; Ru -6.79 -0.78 3.29; Ru 6.79 -0.78 3.29; Ru -1.36 -0.78 7.51; Ru 0.00 1.57 7.51; Ru 1.36 -0.78 7.51; Ru -5.44 -1.56 5.41; Ru 5.44 -1.56 5.41; Ir -1.36 -0.78 -7.69; Ir 0.00 1.57 -7.69; Ir 1.36 -0.78 -7.69; Ir -5.44 -1.57 -5.48; Ir 5.44 -1.57 -5.48; Ru 0.00 -3.14 7.51; Ru -2.72 1.57 7.51; Ru 2.72 1.57 7.51; Ir -2.72 1.57 -7.69; Ir 0.00 -3.14 -7.69; Ir 2.72 1.57 -7.69; Ru -2.72 -3.14 7.51; Ru -4.08 -0.78 7.51; Ru 2.72 -3.14 7.51; Ru -1.36 3.93 7.51; Ru 4.08 -0.78 7.51; Ru -6.79 0.78 5.41; Ru 6.79 0.78 5.41; Ir -2.71 -3.14 -7.70; Ir -4.07 -0.78 -7.70; Ir -1.36 3.92 -7.69; Ir 2.72 -3.14 -7.69; Ir 4.08 -0.78 -7.69; Ir -6.79 0.78 -5.48; Ir 6.80 0.78 -5.48; Ir -1.36 0.79 9.69; Ir 0.00 -1.57 9.69; Ir 1.36 0.79 9.69; Ir 0.00 0.00 -9.90; Ru -6.79 -0.78 7.51; Ir -2.72 -1.57 9.69; Ir 0.00 3.14 9.69; Ir 2.72 -1.57 9.69; Ir -1.36 -2.35 -9.90; Ir -2.72 0.00 -9.90; Ir -1.36 2.36 -9.90; Ir 1.36 -2.35 -9.90; Ir 1.36 2.36 -9.90; Ir 2.72 0.00 -9.90; Ir -6.79 -0.79 -7.69; Ir -1.36 -3.92 9.69; Ir -4.08 0.79 9.69; Ir -2.72 3.14 9.69; Ir 4.08 0.79 9.69; Ir -4.07 -2.35 -9.90; Ir 4.08 -2.35 -9.90; Ir -5.43 -1.57 9.69; Ir -5.43 0.00 -9.90; Ir 5.44 0.00 -9.90; Ir -6.79 0.79 9.69; Ir -8.15 0.00 -9.90"}, "run_times": ["relaxations with the learned potential PET-MAD, which propose the guest's sites, 3 runs (108 to 120 atoms): 80 to 148 s each on 16 vCPUs (AMD EPYC).", "r²SCAN relaxation, 13 runs (108 to 121 atoms): 135 to 1,207 s each on 8 vCPUs (AMD EPYC, Intel Xeon).", "r²SCAN single point, with a search for lower electronic states, in the DFT code, 8 runs (108 to 121 atoms): 302 to 1,448 s each on 16 vCPUs (AMD EPYC, Intel Xeon).", "r²SCAN single point, with a search for lower electronic states, in the DFT code, 5 runs (108 to 121 atoms): 42 to 90 s each on one H200.", "PBEsol stresses of the perfect crystal, for its lattice, in the DFT code (1 atoms): 5 s on 16 vCPUs (AMD EPYC).", "PBEsol single point, with a search for lower electronic states, in the DFT code (109 atoms): 22 s on one H100.", "PBEsol single point, with a search for lower electronic states, in the DFT code, 6 runs (108 to 121 atoms): 19 to 32 s each on one H200.", "RPBE stresses of the perfect crystal, for its lattice, in the DFT code (1 atoms): 5 s on 16 vCPUs (AMD EPYC).", "RPBE single point, with a search for lower electronic states, in the DFT code, 7 runs (108 to 121 atoms): 21 to 32 s each on one H200.", "r²SCAN relaxation, 5 runs (120 to 121 atoms): 16 to 21 s each on one H200.", "r²SCAN relaxation (120 atoms): 540 s on 16 vCPUs (Intel Xeon)."]}